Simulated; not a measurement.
{"formula": "SrCa2Fe6As6", "space_group": "C2/m", "property": "orbital make-up of the electronic states", "method": {"name": "r²SCAN, with Löwdin's projections of the states", "program": "our DFT code", "known_error": "In our tests on 61 crystals, our DFT code and VASP agreed within 0.05 eV on a centre and 1 point on a share nine times in ten, but another choice of orbitals often changes a share by 10 to 60% of itself, and typically moves a centre by 0.1 eV, or by 0.3 for an early metal's d and 0.7 for a metal's p."}, "notes": ["Our DFT code projects the states on free atoms' orbitals, made orthogonal by Löwdin's method, and our own script averages over energy, so counts and shares are approximate.", "A shell's centre is the mean energy of the middle 80% of its filled states, over all its element's atoms, and its marks are the means around their 10% and 90% points. Its count includes its share of the bonds, so a formally empty shell has one too.", "Energies are from the Fermi level, and states are counted down to −12 eV, or −17 for As 4s and As 4p. A shell may have gaps between its marks, so its centre is a mean and needn't be a level. Weight in a distant band can pull a mark far out, and the centre too.", "Densities of states are of both spins, and are converged to about 5%, except beside narrow peaks and in dips. Those at the Fermi level are averaged over about 0.1 eV, so beside a steep edge they take in its tail.", "The rest of the states lies in shells that aren't named, such as most elements' outer s, or in no orbital, as between the atoms. Most metals' empty p shells aren't projected on, so their neighbours' counts and shares take in part of that weight.", "The empty d shells of Sr and Ca are projected on for the shares, and not for the counts.", "The d shells of Sr and Ca are wide enough to take in part of the neighbours' states, so their weight at the Fermi level can be too high.", "The remaining notes are on the crystal's structure and ground state.", "r²SCAN puts the magnetic metals Cr, Fe and Co too low in energy beside many of their compounds, so one that has been made can seem unstable, most of all where that element is among its competing phases.", "In square sheets of Fe in tetrahedra, r²SCAN gives moments that are too large, and often a gap. Real crystals with such sheets are mostly metals, with smaller moments or, as in FeSe and LiFeAs, no magnetic order.", "r²SCAN can give a metal moments that are too large, or that the real one lacks, and can choose the wrong order."], "values": {"filled_shells": {"Fe 3d": {"electrons_per_atom": 6.7, "centre_eV": -3.01, "lower_mark_eV": -4.9, "upper_mark_eV": -0.8}, "As 4s": {"electrons_per_atom": 1.7, "centre_eV": -11.66, "lower_mark_eV": -12.4, "upper_mark_eV": -7.5}, "As 4p": {"electrons_per_atom": 4.3, "centre_eV": -3.66, "lower_mark_eV": -5.6, "upper_mark_eV": -1.3}}, "states_at_the_fermi_level_per_eV_per_atom": 0.1, "mean_states_per_eV_per_atom_in_ranges_from_the_fermi_level": {"−1.5 to 0 eV": 0.62, "−0.3 to 0 eV": 0.095, "0 to 0.3 eV": 0.18, "0 to 1.5 eV": 0.8}, "shares_at_the_fermi_level_percent": {"Fe 3d": 57, "As 4p": 18, "Ca 3d": 8, "Sr 4d": 4, "As 4s": 2, "the rest": 11}, "states_at_the_fermi_level_per_eV_per_atom_of_its_element": {"Sr 4d": 0.067, "Ca 3d": 0.06, "Fe 3d": 0.15, "As 4s": 0.006, "As 4p": 0.047}}, "structure": {"cell": {"a": 16.804, "b": 5.432, "c": 6.813, "beta": 113.11}, "sites": [["Sr", "2a", 0, 0, 0], ["Ca", "4i", 0.3317, 0, 0.664], ["Fe", "4h", 0, 0.2472, 0.5], ["Fe", "8j", 0.1671, 0.2486, 0.8346], ["As", "4i", 0.1228, 0, 0.5145], ["As", "4i", 0.2127, 0, 0.1575], ["As", "4i", 0.4545, 0, 0.1824]], "relaxed_in": "r²SCAN", "starting_structure": "a calculated one from the Materials Project"}, "ground_state": {"method": "r²SCAN", "program": "our DFT code", "energy_above_hull_meV_per_atom": 8, "magnetic_order": "antiferromagnetic"}, "notes_on_the_results": {"notes": ["Within 1.5 eV of the Fermi level the density of states, per eV and atom and averaged over about 0.1 eV, is highest (1.57) at +1.20 eV. Within 1.5 eV of the Fermi level it is lowest (0.094) at −0.15 eV."]}, "run_times": {"this_property": ["Our DFT code, r²SCAN single point with density of states, 2 runs (30 atoms, 105 k-points, 600-point k-mesh for the density of states, spin-polarised): 4.5 to 5.8 min each on 16 vCPUs (AMD EPYC).", "Of these, the runs added for the analysis of the shells (methods run: r²SCAN) used 94 vCPU-minutes.", "Of these, the runs added for the analysis of the Fermi level (methods run: r²SCAN) used 73 vCPU-minutes.", "A calculation may also rest on runs that weren't added for it."]}}